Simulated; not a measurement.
{"formula": "Cu3Sn", "space_group": "P6_3/mmc", "property": "relaxed structure and formation energy", "method": {"name": "r²SCAN", "program": "dft", "known_error": "On alloys and other crystals with few anions or none in our tests, it missed measured formation enthalpies by 0.05 eV per atom and volumes by 1.5% on average."}, "notes": ["A learned potential took the relaxation's first steps, and DFT finished it. No distortion of lower symmetry was looked for, except any that an order of spins or orbitals brings, so the crystal may be unstable against one.", "The values with spin–orbit coupling rest on a further run, with no atom moved. All the others leave it out.", "The hull is built from a list of measured and predicted phases of these elements, in the same method. Most of those were relaxed by a learned potential and then loosely by DFT, which in a few left the potential's cell as it was.", "In our tests the cohesive energies of 22 transition metals missed by 0.4 eV per atom on average, and a compound carries its elements' errors in proportion.", "The states at the Fermi level are averaged over about 0.1 eV.", "The formation energy is relative to fcc Cu and grey Sn.", "r²SCAN puts grey tin, the reference for Sn, about 0.1 eV per atom too far below white tin, the metal (against the real difference in Mehl et al., arXiv:2010.07168). So a metal's formation energy can be about 0.1 eV too high for each Sn atom, as our fit to measured intermetallics also finds, with a wide scatter. That changes its energy above the hull only where elemental Sn is a competing phase."], "structure": {"cell": {"a": 5.518, "c": 4.264}, "sites": [["Cu", "6h", 0.8449, 0.6898, 0.25], ["Sn", "2c", "1/3", "2/3", 0.25]], "relaxed_in": "r²SCAN", "before_relaxation": {"source": "a calculated one from the Materials Project", "space_group": "P6_3/mmc", "cell": {"a": 5.507, "c": 4.273}, "sites": [["Cu", "6h", 0.8442, 0.6884, 0.25], ["Sn", "2c", "1/3", "2/3", 0.25]]}}, "values": {"formation_energy_eV_per_atom": 0.026, "energy_above_hull_meV_per_atom": 26, "cohesive_energy_eV_per_atom": 3.71, "band_gap_eV": 0.0, "states_at_fermi_level_per_eV_per_atom": 0.25, "unenhanced_sommerfeld_coefficient_mJ_per_K2_per_mol_of_atoms": 0.58, "density_g_per_cm3": 9.14, "volume_Å3_per_atom": 14.06, "magnetic_order": "none", "formation_energy_with_spin_orbit_eV_per_atom": 0.028, "band_gap_with_spin_orbit_eV": 0.0, "states_at_fermi_level_with_spin_orbit_per_eV_per_atom": 0.25, "dimensions_of_bonding": 3, "is_polar": false, "nearest_neighbours_Å": {"Cu–Cu": 2.57, "Cu–Sn": 2.73}, "neighbours": {"Cu": "8 Cu (2 at 2.57, 4 at 2.60 and 2 at 2.95 Å) and 4 Sn (2 at 2.73 and 2 at 2.76 Å) [anticuboctahedron]", "Sn": "12 Cu (6 at 2.73 and 6 at 2.76 Å) [anticuboctahedron]"}, "shortest_distances_of_other_pairs_Å": {"Sn–Sn": 3.83}, "lowest_mixture_of_other_formulas": [{"formula": "Cu", "share_of_atoms": 0.75}, {"formula": "Sn", "share_of_atoms": 0.25}], "energy_above_that_mixture_meV_per_atom": 26}, "measured": ["Measured on Cu3Sn (phase not stated): band gap 0 eV (a metal, no gap).", "Measured on Cu3Sn (Cmcm): band gap 0 eV (metallic, no gap).", "Measured on Cu3Sn (phase not stated): density 8.9 g/cm³ (298 K).", "Measured on Cu3Sn (orthorhombic Cu3Ti type, Pmmn): density 8.9 g/cm³.", "Measured on Cu3Sn (ε): formation enthalpy -31 kJ/mol, or -0.081 eV/atom (298 K).", "Measured on Cu3Sn (ε): formation enthalpy -33 kJ/mol, or -0.085 eV/atom (298 K).", "Measured on Cu3Sn (ε): formation enthalpy -30 kJ/mol, or -0.0777 eV/atom.", "Measured on Cu3Sn (Cmcm): volume 14.29 Å³/atom (293 K, diffraction)."], "notes_on_the_results": {"notes": ["Another structure of this formula, a measured one (COD 2310774) in space group Cmcm, lies 3 meV per atom above the crystal, which counts as a tie, and has nearly the same volume.", "The relaxed crystal is itself among the listed phases, one from the Materials Project, and the Materials Project or the COD lists a sample in its space group.", "No lower state came from starting with parallel spins."]}, "run_times": {"relaxation_and_ground_state": ["r²SCAN single point, 5 runs (8 atoms): from 15 s (392 k-points, light settings) to 57 s (392 k-points, spin-polarised, light settings) on 4 vCPUs (Intel Xeon), summing to 2.8 min.", "r²SCAN relaxation (8 atoms, 441 k-points, 5 steps): 66 s on 4 vCPUs (Intel Xeon).", "r²SCAN single point with band energies (8 atoms, 441 k-points, bands at 171 k-points): 47 s on 4 vCPUs (Intel Xeon).", "r²SCAN single point with density of states (8 atoms, 189 k-points, 1,512-point k-mesh for the density of states): 43 s on 4 vCPUs (Intel Xeon).", "r²SCAN+SOC single point with density of states (8 atoms, 189 k-points, 1,512-point k-mesh for the density of states): 35 s on 16 vCPUs (AMD EPYC).", "Together these used 31 vCPU-minutes."]}}